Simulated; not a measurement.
{"formula": "Ir3Si5", "space_group": "P2_1/c", "property": "point defect", "of": {"defect": "Si vacancy", "site": ["Si", "4e", 0.2587, 0.5123, 0.7052]}, "method": {"name": "DD-RSH-CAM supercell at one k-point, with the atoms held where r²SCAN left them after a search in PBEsol, and corrected for its size", "program": "VASP 6.6.1, with our DFT code for the band gap and the permittivities, and pydefect 0.10.1 for the correction", "known_error": "This sort of defect wasn't checked systematically, but donors' levels deeper than 0.1 eV were 0.4 eV from measured ones on average, and anion vacancies' 0.2 eV."}, "notes": ["The remaining notes are on the crystal's structure and ground state.", "In an intermetallic compound, boride, carbide or silicide of a transition metal, the gap in r²SCAN can be too wide as well as too narrow."], "caution": "Some of these results are doubtful; see the notes after them.", "values": {"host_band_gap_eV": 1.31, "stable_charges": null, "transition_levels": [{"charges": "0/-2", "above_valence_band_eV": null, "below_conduction_band_eV": null}, {"charges": "-2/-4", "above_valence_band_eV": null, "below_conduction_band_eV": null}]}, "structure": {"cell": {"a": 6.427, "b": 14.223, "c": 11.563, "beta": 116.51}, "sites": [["Ir", "4e", 0.0491, 0.2475, 0.2557], ["Ir", "4e", 0.0801, 0.5432, 0.2725], ["Ir", "4e", 0.2332, 0.6642, 0.9941], ["Ir", "4e", 0.236, 0.6662, 0.6329], ["Ir", "4e", 0.4283, 0.0983, 0.1111], ["Ir", "4e", 0.4324, 0.0933, 0.6033], ["Si", "4e", 0.0482, 0.1495, 0.0912], ["Si", "4e", 0.0732, 0.1573, 0.4316], ["Si", "4e", 0.1339, 0.1094, 0.6716], ["Si", "4e", 0.1387, 0.1133, 0.8912], ["Si", "4e", 0.2569, 0.5105, 0.924], ["Si", "4e", 0.2587, 0.5123, 0.7052], ["Si", "4e", 0.328, 0.5566, 0.165], ["Si", "4e", 0.3507, 0.5627, 0.5086], ["Si", "4e", 0.3827, 0.7482, 0.8562], ["Si", "4e", 0.4473, 0.2197, 0.3066]], "relaxed_in": "r²SCAN", "starting_structure": "a calculated one from the Materials Project"}, "ground_state": {"method": "r²SCAN", "program": "our DFT code", "energy_above_hull_meV_per_atom": 0, "magnetic_order": "none"}, "notes_on_the_results": {"notes": ["Charges from +2 to −4 were calculated, in a supercell of 128 atoms whose images lie 11.6 Å apart. There, at one mean-value k-point, away from Γ, VASP relaxed 17 defect structures with PBEsol, and then, with r²SCAN, the best at each charge that the defect held. A relaxation stops, often at its first step in the second functional, once it is predicted to gain under 4 meV more in the first or 8 meV in the second, and that gain is counted. One that runs out of steps may have up to 50 meV left. The size correction (after Kumagai and Oba) uses a static permittivity of 29 to 33 by axis. Of three sites it is on the one that is lowest at a charge of 0, by 0.32 and 0.32 eV in PBEsol. Its other charges were started only there, and on another site its levels may differ. Of the ten sites that Si has, only three were calculated.", "VASP then ran DD-RSH-CAM on five of the defect's structures and on the perfect cell, with the atoms held. Those are the states that were stable in r²SCAN or might become so, and the hybrid hasn't tested any other charge. The valence-band top is the perfect cell's highest level, moved by r²SCAN's step from its k-point to the true top, and the gap of 1.3 eV is DD-RSH-CAM's by our DFT code. These values leave out spin–orbit coupling, which narrows the ground state's gap by 0.06 eV. DD-RSH-CAM's share of exact exchange falls from 100% at short range to 6% at long range, which is the inverse of the crystal's electronic permittivity, and is half way between at 0.3 Å. Where a band edge is made of d levels whose shell isn't full, DD-RSH-CAM's gap can be far too wide: by 1 to 3 eV in the monoxides from MnO to NiO (Liu et al., 2020, J. Phys.: Condens. Matter 32, 015502). In our tests it is 0.7 eV too wide in TiO₂, whose shell is empty, and in LiCoO₂, whose cobalt has no moment, it is 6.5 eV where HSE06 gives 4.2.", "A carrier is widely spread in the hybrid. In so small a cell its exchange with itself and the size correction then make its level too deep, so that isn't settled.", "A charge of +1 or +2 isn't counted, since its last carriers are probably the band's own, which only so small a cell holds near the defect.", "As the Fermi level rises through the gap, the defect's charge seems to go from +2 to +1, then 0, then −2, then −4. (+2/+1) isn't settled, and came out 0.03 eV above the valence-band top and 1.28 eV below the conduction-band bottom. (+1/0) isn't settled, and came out 0.07 eV above the valence-band top and 1.24 eV below the conduction-band bottom. (0/−2) isn't settled: at a charge of −1, its hole might trap itself in so polar a crystal, and no distortion that would trap it was calculated. The charge of 0 may not be stable at all, since the state at a charge of −1 may lie lower. (−2/−4) isn't settled: at a charge of −3, its hole might trap itself in so polar a crystal, and no distortion that would trap it was calculated. The charge of −2 may not be stable at all, since the state at a charge of −3 may lie lower.", "Counting from the valence-band top, the study from r²SCAN's energies, in HSE06's gap of 1.5 eV, has (0/−2) unsettled at 0.12 eV; (−2/−4) unsettled at 0.38 eV. Not all of that study's levels are settled.", "At a charge of 0, its 4 nearest Ir (at first 2.32 to 2.50 Å away) move about 0.05 Å outwards, and its 5 nearest Si (at first 2.54 to 2.70 Å away) move about 0.1 Å inwards. At a charge of +1, with one unpaired electron and 33% of the atoms' spin on two Ir, its 4 nearest Ir (at first 2.32 to 2.50 Å away) move by under 0.05 Å on average, and its 5 nearest Si (at first 2.54 to 2.70 Å away) move about 0.05 Å inwards. At a charge of −2, its 4 nearest Ir (at first 2.32 to 2.50 Å away) move about 0.05 Å outwards, and its 5 nearest Si (at first 2.54 to 2.70 Å away) move about 0.15 Å inwards. At a charge of +2, its 4 nearest Ir (at first 2.32 to 2.50 Å away) move by up to 0.1 Å outwards and 0.2 Å inwards, and its 5 nearest Si (at first 2.54 to 2.70 Å away) move about 0.05 Å inwards. At a charge of −4, its 4 nearest Ir (at first 2.32 to 2.50 Å away) move about 0.1 Å outwards, and its 5 nearest Si (at first 2.54 to 2.70 Å away) move about 0.2 Å inwards.", "At a charge of +2, +1, 0 and −2 a carrier has a wide orbital, which in so small a cell gains up to 0.09 eV too much by exchange with itself, so it may be bound that much less.", "This method has missed carriers that trap themselves on low-spin Co in its oxides, so it may miss one on Ir here, and a level near a band edge may in truth be deeper. That near the valence-band top, and at so high a charge, (+2/+1) may not lie in the gap at all, given the error of the correction for the cell's size.", "These further numbers aren't settled. By DD-RSH-CAM's own states, at +2, +1, 0, −2 and −4, (0/−2) lies 0.23 eV above the valence-band top, and (−2/−4) lies 0.47 eV above the valence-band top. The energy of so spread a hole depends on the cell. At its one k-point, the perfect crystal's highest filled level lies 0.09 eV below the valence-band top, and the hole gains up to 0.09 eV by exchange with itself."]}, "run_times": {"this_property": ["Our DFT code, r²SCAN DFPT permittivity and Born charges with their ground state (64 atoms, 36 k-points, further k-points of its own for the field's response): 6.7 min on 16 vCPUs (AMD EPYC).", "Our DFT code, RPA@r²SCAN dielectric matrix at one q-point with its ground state (64 atoms, 2 k-points, 3,946 empty bands, 100 eV screening cutoff): 11 min on 16 vCPUs (AMD EPYC).", "Our DFT code, DD-RSH-CAM single point (64 atoms, 6 k-points): 4.6 min on 32 vCPUs (AMD EPYC).", "Our DFT code, DD-RSH-CAM's screened stand-in single point with band energies (64 atoms, 6 k-points, bands at 3 k-points): 6.0 min on 32 vCPUs (AMD EPYC).", "Our DFT code, r²SCAN single point (64 atoms, 12 k-points): 14 s on 16 vCPUs (AMD EPYC).", "Our DFT code, HSE06 single point with band energies (64 atoms, 6 k-points, bands at 3 k-points): 5.0 min on 32 vCPUs (AMD EPYC).", "Our DFT code, r²SCAN single point with band energies (64 atoms, 24 k-points, bands at 4 k-points): 25 s on 16 vCPUs (AMD EPYC).", "Our DFT code, r²SCAN DFPT Γ-point phonons, permittivity and Born charges with their ground state (64 atoms, 36 k-points, further k-points of its own for the field's response): 37 min on 16 vCPUs (AMD EPYC).", "pydefect, finite-size charge corrections, 22 runs: 2 to 3 s each on 4 vCPUs (AMD EPYC), summing to 57 s.", "Its runs, timed or not, include those on the perfect crystal, and the semilocal search for the defect's structures."]}}